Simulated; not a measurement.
{"formula": "Ba3Y3ScSe8", "space_group": "R-3m", "property": "optical response and colour of a metal", "method": {"name": "r²SCAN+rVV10", "program": "dft", "known_error": "In our tests on 21 metals, its reflectance near 633 nm missed the measured one by 4 percentage points in the median, but by 19 to 28 in copper, TiN and AuAl₂, and in an earlier test by 38 in VN."}, "notes": ["The spectrum is that of independent particles, without local fields or spin–orbit coupling. The free electrons' damping isn't calculated, but taken as 0.1 eV. The transitions between bands are smeared by 0.1 eV, and their lifetimes, which would smooth peaks and dips, are left out.", "A reflectance is a flat surface's at normal incidence, and the colour is that of its mirror reflection in daylight. They and ε are means over polarisations. The film is free-standing and has that mean ε, and the sunlight is AM1.5G. The sphere is far smaller than the wavelength, and a value for a range is a mean over photon energy.", "The lowest plasmon is taken as the first energy at which ε₁ rises through zero with an ε₂ under 2, or under 5 if that zero is sharp. The strongest peak of energy loss can lie far higher."], "values": {"unscreened_plasma_energy_of_free_electrons_eV": 2.93, "least_unscreened_plasma_energy_over_polarisations_eV": 2.83, "polarisation_of_plasmon_and_onset": "none, as they are those of the mean ε", "lowest_plasmon_eV": 1.32, "interband_onset_eV": null, "width_of_clear_window_above_plasmon_eV": 1.72, "reflectance_percent": {"450 nm": 18, "550 nm": 13, "633 nm": 11, "650 nm": 10}, "permittivity_at_633_nm": {"ε1": 3.8, "ε2": 0.66}, "interband_ε2": {"0.5 eV": 7.0, "0.75 eV": 2.6, "1 eV": 1.4, "1.25 eV": 0.47, "1.5 eV": 0.37, "2 eV": 0.58, "3 eV": 0.56, "5 eV": 7.3}, "colour_CIELAB": {"L*": 43, "a*": 1, "b*": -12, "C*": 12}, "sunlight_absorbed_by_an_opaque_piece_percent": 71, "daylight_through_a_10_nm_film_percent": 90, "width_of_hyperbolic_range_eV": 0.0, "absorption_of_a_small_sphere_in_water_um2_per_um3": {"400 to 700 nm": 1.9, "700 to 1350 nm": 19}, "mean_interband_ε2_from_800_to_2500_nm": 2.0}, "structure": {"cell": {"a": 8.291, "c": 22.406}, "sites": [["Ba", "9d", 0.5, 0, 0.5], ["Y", "9e", 0.5, 0, 0], ["Sc", "3a", 0, 0, 0], ["Se", "6c", 0, 0, 0.2619], ["Se", "18h", 0.1625, 0.8375, 0.0689]], "relaxed_in": "r²SCAN+rVV10", "starting_structure": "a calculated one from the Alexandria database"}, "ground_state": {"method": "r²SCAN+rVV10", "program": "dft", "energy_above_hull_meV_per_atom": 47, "magnetic_order": "none"}, "notes_on_the_results": {"notes": ["The free electrons' plasma energy is 2.93 eV (3.0 across c and 2.8 along c). With the transitions between bands, the lowest plasmon lies at 1.32 eV, where the mean ε₁ rises through zero and ε₂, with the free electrons' part, is 0.82. By axis, the lowest plasmons are: 1.35 eV across c and 1.26 eV along c.", "Up to 8 eV, the mean ε₂ of the transitions between bands has local peaks of 0.62 at 2.1 eV, 4.6 at 3.4 eV and 8.4 at 6.3 eV. It is already over 1 at 0.3 eV, the lowest energy that is looked at, so no onset is given. But it falls under 1 higher up. Counting only energies below 5 eV, it stays there longest from 1.06 eV, and that stretch ends at 3.04 eV. It stays under 1 from the plasmon up to 3.04 eV, which is a clear window of 1.72 eV.", "Between 0.5 and 5 eV, a small sphere of it in water absorbs with its most prominent peak at 1.11 eV, where its cross-section for each volume is 70 μm² per μm³ and ε is −3.3 + 1.3i for the polarisation that absorbs most. The sphere's plasmon needs ε₁ near −3.5 and a small ε₂.", "From 7.06 eV to 7.31 eV, ε₁ is negative for one polarisation and positive for another, and that is the widest of several such stretches. But to count as hyperbolic it has to be larger in size than ε₂ in both, and no such range is 0.05 eV wide. Within that stretch it comes nearest at 7.20 eV, where ε is −0.66 + 5.9i across c and 0.24 + 6.7i along c.", "The remaining notes are on the crystal's structure and ground state.", "The ground state's Fermi level lies about 0.9 eV above a gap of about 1.6 eV, with 2 electrons between them for every 15 atoms."]}, "run_times": {"this_property": ["r²SCAN+rVV10 single point with independent-particle optics (15 atoms, 162 k-points, 81-point k-mesh for the optics, 258 bands, k·p interpolation between the k-points): 53 s on 16 vCPUs (AMD EPYC)."]}}